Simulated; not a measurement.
{"formula": "C8H20Cl3NPd", "space_group": "C2/m", "property": "electric field gradients and quadrupole couplings", "method": {"name": "r²SCAN+rVV10", "program": "dft", "known_error": "In our tests on 74 crystals, 83 quadrupole couplings of various elements lay typically 10% from the measured ones, and within 25% four times in five, though small ones can be far off."}, "notes": ["The gradients are for atoms at rest. Vzz is the tensor's principal value of largest size. A coupling is the size of eQVzz/h, for the isotope's tabulated quadrupole moment Q (Stone, IAEA, INDC(NDS)-0833, 2021). A site's number counts its element's sites in the structure's order.", "Our tests had no ²H, and no ¹⁴N in a molecule. Where water or a CH₃, NH₃ or NH₄ group turns, a measured coupling is an average, and can be far smaller."], "caution": "Some of these results are doubtful; see the notes after them.", "values": {"sites": {"N": {"Vzz_1e21_V_per_m2": 0.28, "asymmetry": 0.87, "isotope": "14N", "quadrupole_coupling_size_MHz": 0.137, "highest_NQR_line_MHz": 0.133}, "H1": {"Vzz_1e21_V_per_m2": 2.82, "asymmetry": 0.05, "isotope": "2H", "quadrupole_coupling_size_MHz": 0.195, "highest_NQR_line_MHz": 0.148}, "H2": {"Vzz_1e21_V_per_m2": 2.84, "asymmetry": 0.03, "isotope": "2H", "quadrupole_coupling_size_MHz": 0.196, "highest_NQR_line_MHz": 0.149}, "H3": {"Vzz_1e21_V_per_m2": 2.61, "asymmetry": 0.08, "isotope": "2H", "quadrupole_coupling_size_MHz": 0.18, "highest_NQR_line_MHz": 0.139}, "H4": {"Vzz_1e21_V_per_m2": 2.66, "asymmetry": 0.07, "isotope": "2H", "quadrupole_coupling_size_MHz": 0.184, "highest_NQR_line_MHz": 0.141}, "H5": {"Vzz_1e21_V_per_m2": 2.6, "asymmetry": 0.09, "isotope": "2H", "quadrupole_coupling_size_MHz": 0.18, "highest_NQR_line_MHz": 0.139}, "H6": {"Vzz_1e21_V_per_m2": 2.67, "asymmetry": 0.07, "isotope": "2H", "quadrupole_coupling_size_MHz": 0.184, "highest_NQR_line_MHz": 0.142}, "H7": {"Vzz_1e21_V_per_m2": 2.8, "asymmetry": 0.04, "isotope": "2H", "quadrupole_coupling_size_MHz": 0.194, "highest_NQR_line_MHz": 0.147}, "H8": {"Vzz_1e21_V_per_m2": 2.79, "asymmetry": 0.03, "isotope": "2H", "quadrupole_coupling_size_MHz": 0.193, "highest_NQR_line_MHz": 0.146}, "H9": {"Vzz_1e21_V_per_m2": 2.74, "asymmetry": 0.04, "isotope": "2H", "quadrupole_coupling_size_MHz": 0.189, "highest_NQR_line_MHz": 0.144}, "H10": {"Vzz_1e21_V_per_m2": 2.78, "asymmetry": 0.04, "isotope": "2H", "quadrupole_coupling_size_MHz": 0.192, "highest_NQR_line_MHz": 0.146}, "H11": {"Vzz_1e21_V_per_m2": 2.79, "asymmetry": 0.04, "isotope": "2H", "quadrupole_coupling_size_MHz": 0.193, "highest_NQR_line_MHz": 0.146}, "Pd": {"Vzz_1e21_V_per_m2": null}, "C1": {"Vzz_1e21_V_per_m2": 4.16, "asymmetry": 0.25}, "C2": {"Vzz_1e21_V_per_m2": 4.04, "asymmetry": 0.2}, "C3": {"Vzz_1e21_V_per_m2": 0.77, "asymmetry": 0.04}, "C4": {"Vzz_1e21_V_per_m2": 0.86, "asymmetry": 0.08}, "C5": {"Vzz_1e21_V_per_m2": 4.06, "asymmetry": 0.18}, "C6": {"Vzz_1e21_V_per_m2": 0.97, "asymmetry": 0.2}, "Cl1": {"Vzz_1e21_V_per_m2": -16.0, "asymmetry": 0.28, "Vzz_axis": "at 90° to its shortest bond (to Pd)", "isotope": "35Cl", "quadrupole_coupling_size_MHz": 31.5, "highest_NQR_line_MHz": 16.0}, "Cl2": {"Vzz_1e21_V_per_m2": 20.7, "asymmetry": 0.09, "Vzz_axis": "towards a neighbouring Pd", "isotope": "35Cl", "quadrupole_coupling_size_MHz": 40.8, "highest_NQR_line_MHz": 20.4}}}, "structure": {"cell": {"a": 14.985, "b": 12.067, "c": 8.554, "beta": 121.55}, "sites": [["N", "4i", 0.247, 0, 0.3004], ["H", "4i", 0.1312, 0, 0.8302], ["H", "4i", 0.1993, 0, 0.6552], ["H", "8j", 0.1148, 0.0731, 0.0774], ["H", "8j", 0.1277, 0.4048, 0.5006], ["H", "8j", 0.1367, 0.0727, 0.3483], ["H", "8j", 0.1367, 0.4119, 0.7135], ["H", "8j", 0.1759, 0.2256, 0.6454], ["H", "8j", 0.1974, 0.4268, 0.3375], ["H", "8j", 0.217, 0.2226, 0.1484], ["H", "8j", 0.2117, 0.2245, 0.3496], ["H", "8j", 0.2532, 0.4264, 0.0199], ["Pd", "4g", 0, 0.3587, 0], ["C", "4i", 0.1626, 0, 0.0988], ["C", "4i", 0.1874, 0, 0.3992], ["C", "4i", 0.2012, 0, 0.9676], ["C", "4i", 0.2532, 0, 0.6059], ["C", "8j", 0.182, 0.3997, 0.6484], ["C", "8j", 0.2369, 0.289, 0.7032], ["Cl", "4i", 0.4781, 0, 0.1626], ["Cl", "8j", 0.0158, 0.2306, 0.8181]], "relaxed_in": "r²SCAN+rVV10", "starting_structure": "a measured one from the Crystallography Open Database"}, "ground_state": {"method": "r²SCAN+rVV10", "program": "dft", "energy_above_hull_meV_per_atom": 72, "magnetic_order": "none"}, "notes_on_the_results": {"notes": ["In 10²¹ V/m², Vzz comes out as −19.2 (asymmetry 0.01) at Pd. That isn't given as a value, since it's what is left of large parts that cancel, on which our codes have disagreed.", "By Löwdin's projections, Cl1's p orbital along the axis of Vzz holds 1.97 electrons, and the two across it 1.70 each on average; Cl2's p orbital along the axis of Vzz holds 1.61 electrons, and the two across it 1.96 each on average. These counts move charge from anions to cations, so they compare only between sites with like neighbours, and to about 0.03 electron. In our tests such counts followed large changes of a gradient, but not always those of about 10%.", "Where the asymmetry is near 1, Vzz's sign and axis say little.", "The remaining notes are on the crystal's structure and ground state.", "Its volume ends 5% smaller than in the measured structure from which it began. The calculation leaves out thermal and zero-point expansion.", "In our tests on crystals of molecules, so narrow a gap in r²SCAN+rVV10 was typically 25 to 40% narrower than HSE06's."]}, "run_times": {"this_property": ["r²SCAN+rVV10 single point with electric field gradients (66 atoms, 75 k-points): 12 s on 16 vCPUs (AMD EPYC).", "r²SCAN+rVV10 single point (66 atoms, 75 k-points): 44 s on 16 vCPUs (Intel Xeon).", "Together these used 15 vCPU-minutes."]}}